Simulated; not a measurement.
{"formula": "Co4GeB", "space_group": "Pnma", "property": "relaxed structure and formation energy", "method": {"name": "r²SCAN", "program": "dft", "known_error": "On magnetic metals in our tests, it missed measured formation enthalpies by 0.08 eV per atom and volumes by 2% on average. Its competing phases and elements may have used any of our builds. Put on one zero, their energies agreed within 0.13 meV per atom in nine of ten, but about one magnetic run in fifty ended in another state."}, "notes": ["A learned potential took the relaxation's first steps, and DFT finished it. No distortion of lower symmetry was looked for, except any that an order of spins or orbitals brings, so the crystal may be unstable against one.", "The hull is built from a list of measured and predicted phases of these elements, in the same method. Most of those were relaxed by a learned potential and then loosely by DFT, which in a few left the potential's cell as it was.", "In our tests the cohesive energies of 22 transition metals missed by 0.4 eV per atom on average, and a compound carries its elements' errors in proportion.", "The states at the Fermi level are averaged over about 0.1 eV.", "A label such as Co1 counts that element's sites, in the structure's order.", "Our list of phases has no other structure of this formula, so none was compared.", "r²SCAN puts the magnetic metals Cr, Fe and Co too low in energy beside many of their compounds, so one that has been made can seem unstable, most of all where that element is among its competing phases. In our tests, the formation energies of CoSb, Co₂P, Zr₂Co, HfCo₂, FeGe, FeSi and Cr₃Si lay about 0.1 to 0.2 eV per atom above measured ones, but those of Pt's alloys with Cr or Fe (CrPt₃, FePt, FePt₃ and Fe₃Pt) lay about as far below.", "r²SCAN can give a metal moments that are too large, or that the real one lacks, and can choose the wrong order."], "caution": "Some of these results are doubtful; see the notes after them.", "structure": {"cell": {"a": 6.102, "b": 2.769, "c": 14.584}, "sites": [["Co", "4c", -0.0004, 0.25, 0.0645], ["Co", "4c", 0.3539, 0.25, 0.962], ["Co", "4c", 0.3775, 0.25, 0.144], ["Co", "4c", 0.4286, 0.25, 0.7062], ["Ge", "4c", 0.2501, 0.25, 0.3153], ["B", "4c", 0.2499, 0.25, 0.5587]], "relaxed_in": "r²SCAN", "before_relaxation": {"source": "a calculated one from the Alexandria database", "space_group": "Pnma", "cell": {"a": 6.206, "b": 2.726, "c": 14.688}, "sites": [["Co", "4c", 0.0118, 0.25, 0.0663], ["Co", "4c", 0.3561, 0.25, 0.9615], ["Co", "4c", 0.3756, 0.25, 0.1462], ["Co", "4c", 0.4362, 0.25, 0.7107], ["Ge", "4c", 0.2491, 0.25, 0.319], ["B", "4c", 0.2458, 0.25, 0.5574]]}}, "values": {"formation_energy_eV_per_atom": -0.047, "energy_above_hull_meV_per_atom": 83, "cohesive_energy_eV_per_atom": 4.88, "band_gap_eV": 0.0, "states_at_fermi_level_per_eV_per_atom": 0.49, "unenhanced_sommerfeld_coefficient_mJ_per_K2_per_mol_of_atoms": 1.16, "density_g_per_cm3": 8.6, "volume_Å3_per_atom": 10.27, "magnetic_order": "antiferromagnetic", "kind_of_order_is_decided_in_this_method": false, "net_moment_μB_per_formula_unit": 0.0, "dimensions_of_bonding": 3, "is_polar": false, "nearest_neighbours_Å": {"Co–B": 2.02, "Co–Ge": 2.32}, "neighbours": {"Co1": "3 B (2 at 2.06 and 1 at 2.36 Å, the nearest two 84° apart), 1 Ge at 2.32 Å and 10 Co at 2.34 to 2.77 Å", "Co2": "3 B (2 at 2.07 and 1 at 2.44 Å, the nearest two 84° apart), 10 Co at 2.51 to 2.77 Å and 2 Ge at 2.63 Å", "Co3": "2 B at 2.02 Å (87° apart), 2 Ge at 2.35 and 2.62 Å and 10 Co at 2.50 to 2.85 Å", "Co4": "4 Ge (2 at 2.38 and 2 at 2.42 Å), 1 B at 2.41 Å and 8 Co at 2.50 to 2.85 Å", "Ge": "9 Co at 2.32 to 2.63 Å and 2 Ge at 2.77 Å", "B": "9 Co (6 at 2.02 to 2.07 and 3 at 2.36 to 2.44 Å)"}, "lowest_mixture_of_other_formulas": [{"formula": "CoB", "space_group": "Pnma", "share_of_atoms": 0.333, "formation_energy_eV_per_atom": -0.287, "structure_is_from": "the Materials Project"}, {"formula": "CoGe", "space_group": "Pnma", "share_of_atoms": 0.333, "formation_energy_eV_per_atom": -0.104, "structure_is_by_analogy": true}, {"formula": "Co", "share_of_atoms": 0.333}], "energy_above_that_mixture_meV_per_atom": 83}, "notes_on_the_results": {"notes": ["The formation energy is relative to ferromagnetic fcc Co (lower in r²SCAN than its usual form), diamond Ge and α-rhombohedral B.", "The magnetic order is undecided, since the lowest states are too close to rank with confidence."]}, "run_times": {"relaxation_and_ground_state": ["The learned potential PET-OMat, first guess at the structure, which DFT may not use (24 atoms): 9 s on 4 vCPUs (Intel Xeon).", "r²SCAN single point (24 atoms, 42 k-points, spin-polarised): 28 s on 4 vCPUs (AMD EPYC 9R45).", "r²SCAN single point (24 atoms, 360 k-points, spin-polarised): 5 s on one H100 GPU.", "r²SCAN relaxation (24 atoms, 160 k-points, spin-polarised, 6 steps): 5 s on one H100 GPU.", "r²SCAN relaxation (24 atoms, 360 k-points, spin-polarised, 5 steps): 2.3 min on 16 vCPUs (Intel Xeon).", "r²SCAN single point, 43 runs: from 21 s (24 atoms, 180 k-points, light settings) to 13 min (48 atoms, 100 k-points, spin-polarised, light settings) on 4 vCPUs, summing to 2.1 h.", "r²SCAN single point, 12 runs (spin-polarised, light settings): from 23 s (24 atoms, 180 k-points) to 1.9 min (48 atoms, 100 k-points) on 16 vCPUs, summing to 11 min.", "r²SCAN single point, 2 runs (spin-polarised, light settings): 3 s (24 atoms, 180 k-points) and 5 s (48 atoms, 100 k-points) on one H100 GPU.", "r²SCAN single point, with its SCF unconverged (24 atoms, 180 k-points, spin-polarised, light settings): 9.3 min on 4 vCPUs (AMD EPYC 9R45).", "r²SCAN single point (24 atoms, 180 k-points, spin-polarised, light settings): 4.0 min on 32 vCPUs (AMD EPYC).", "r²SCAN relaxation, 3 runs (24 atoms, 160 k-points, spin-polarised): from 37 s (5 steps) to 91 s (7 steps) on 16 vCPUs (AMD EPYC), summing to 3.3 min.", "r²SCAN relaxation (24 atoms, 160 k-points, spin-polarised, 10 steps): 4.9 min on 4 vCPUs (Intel Xeon 6975P-C).", "r²SCAN single point with band energies (24 atoms, 360 k-points, bands at 261 k-points, spin-polarised): 2.0 min on 16 vCPUs (AMD EPYC).", "Together these used 17 vCPU-hours and 18 s of an H100."]}}